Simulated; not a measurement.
{"formula": "KAg5F8", "space_group": "P1", "property": "electric field gradients and quadrupole couplings", "method": {"name": "r²SCAN", "program": "dft", "known_error": "In our tests on 74 crystals, none a known magnet or with a U, 83 quadrupole couplings lay typically 10% from the measured ones, but small ones can be far off, and in four salts with nearly degenerate d orbitals Fe's Mössbauer splittings were mostly 1.6 to 3 times too large."}, "notes": ["The gradients are for atoms at rest. Vzz is the tensor's principal value of largest size. A coupling is the size of eQVzz/h, for the isotope's tabulated quadrupole moment Q (Stone, IAEA, INDC(NDS)-0833, 2021). A site's number counts its element's sites in the structure's order.", "The gradients are those of the magnetic state, whose order, uneven filling of the orbitals or slight distortion can give a site a gradient or an asymmetry that the structure's symmetry forbids. Where it makes a site's atoms differ, the largest is given. An NQR line leaves out the hyperfine field of that order, which would split it.", "The remaining notes are on the crystal's structure and ground state.", "r²SCAN can choose the wrong magnetic order, or give one to a crystal that really has none."], "caution": "The crystal's structure or ground state is in some doubt; see the notes after the results.", "values": {"sites": {"K": {"Vzz_1e21_V_per_m2": -3.51, "asymmetry": 0.05, "Vzz_axis": "at 45° to its shortest bond (to F)", "isotope": "39K", "quadrupole_coupling_size_MHz": 5.11, "highest_NQR_line_MHz": 2.56}, "Ag1": {"Vzz_1e21_V_per_m2": 3.8, "asymmetry": 0.73}, "Ag2": {"Vzz_1e21_V_per_m2": 4.73, "asymmetry": 0.45}, "Ag3": {"Vzz_1e21_V_per_m2": -7.47, "asymmetry": 0.3}, "Ag4": {"Vzz_1e21_V_per_m2": -11.4, "asymmetry": 0.22}, "Ag5": {"Vzz_1e21_V_per_m2": 6.39, "asymmetry": 0.68}, "F1": {"Vzz_1e21_V_per_m2": 13.2, "asymmetry": 0.13}, "F2": {"Vzz_1e21_V_per_m2": 7.77, "asymmetry": 0.3}, "F3": {"Vzz_1e21_V_per_m2": 10.4, "asymmetry": 0.26}, "F4": {"Vzz_1e21_V_per_m2": 8.69, "asymmetry": 0.21}, "F5": {"Vzz_1e21_V_per_m2": 7.98, "asymmetry": 0.19}, "F6": {"Vzz_1e21_V_per_m2": 2.88, "asymmetry": 0.74}, "F7": {"Vzz_1e21_V_per_m2": 5.63, "asymmetry": 0.68}, "F8": {"Vzz_1e21_V_per_m2": 12.5, "asymmetry": 0.25}}}, "structure": {"cell": {"a": 3.425, "b": 6.801, "c": 9.498, "alpha": 78, "beta": 79.03, "gamma": 86.04}, "sites": [["K", "1a", 0, 0, 0], ["Ag", "1a", 0.1117, 0.3543, 0.6743], ["Ag", "1a", 0.1083, 0.829, 0.6307], ["Ag", "1a", 0.4828, 0.5, 1.002], ["Ag", "1a", 0.72, 0.1847, 0.3735], ["Ag", "1a", 0.7791, 0.6716, 0.3315], ["F", "1a", 0.1353, 0.6945, 0.8659], ["F", "1a", 0.1614, 0.9478, 0.3637], ["F", "1a", 0.262, 0.4073, 0.3938], ["F", "1a", 0.4606, 0.7278, 0.1281], ["F", "1a", 0.5276, 0.2755, 0.8711], ["F", "1a", 0.6394, 0.6008, 0.5891], ["F", "1a", 0.6273, 0.0941, 0.6073], ["F", "1a", 0.8236, 0.2961, 0.1426]], "relaxed_in": "r²SCAN", "starting_structure": "a calculated one from the Alexandria database"}, "ground_state": {"method": "r²SCAN", "program": "dft", "energy_above_hull_meV_per_atom": 28, "magnetic_order": "antiferromagnetic"}, "notes_on_the_results": {"notes": ["The remaining notes are on the crystal's structure and ground state.", "The crystal's relaxation moved far from the starting structure.", "Without a U, the gap in r²SCAN of a compound with moments on an open d shell can be several times too narrow."]}, "run_times": {"this_property": ["r²SCAN single point with electric field gradients (28 atoms, 245 k-points, spin-polarised): 2.3 min on 16 vCPUs (AMD EPYC)."]}}